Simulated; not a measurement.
{"formula": "Y2MgBi", "space_group": "P4/mmm", "property": "Bader charges", "method": {"name": "r²SCAN+rVV10, with Bader's analysis of the density", "program": "our DFT code", "known_error": "In our tests on over 100 crystals, our DFT code's and VASP's mean charges of an element differed by 0.01 e in the median, and by about 0.3 e at most, in perchlorates, where our DFT code's match a calculation with all the electrons."}, "notes": ["A Bader charge is not an oxidation state: in a salt it's usually smaller, and in an alloy it also counts how the atoms share the space.", "Our own script averages the atoms' charges, and gives any maximum of the density on a bond between two like atoms of a non-metal or metalloid to those atoms.", "Electrons between the atoms, as in an electride, count as an atom's unless the density has a maximum there.", "The values leave out spin–orbit coupling.", "The remaining notes are on the crystal's structure and ground state.", "r²SCAN+rVV10 can give a metal moments that are too large, or that the real one lacks, and can choose the wrong order."], "values": {"mean_charges_e": {"Y": 1.14, "Mg": -0.38, "Bi": -1.9}, "mean_basin_volumes_Å3": {"Y": 21.2, "Mg": 25.7, "Bi": 41.7}}, "structure": {"cell": {"a": 4.039, "c": 6.73}, "sites": [["Y", "2g", 0, 0, 0.2543], ["Mg", "1c", 0.5, 0.5, 0], ["Bi", "1d", 0.5, 0.5, 0.5]], "relaxed_in": "r²SCAN+rVV10", "starting_structure": "a calculated one from the Alexandria database"}, "ground_state": {"method": "r²SCAN+rVV10", "program": "our DFT code", "energy_above_hull_meV_per_atom": 80, "magnetic_order": "antiferromagnetic"}, "run_times": {"this_property": ["Our DFT code, r²SCAN+rVV10 single point with Bader charges (8 atoms, 1,152 k-points, spin-polarised): 63 s on 16 vCPUs (Intel Xeon)."]}}